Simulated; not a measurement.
{"formula": "Fe0.5Cd0.5Pt", "space_group": "P4/mmm", "property": "random alloy", "of": {"alloy": "Fe1-xCdxPt", "x": 0.5}, "method": {"name": "r²SCAN on a special quasirandom cell of 64 atoms, at 0 K and without the entropy of mixing", "program": "Our DFT code, and icet 4.0 for the arrangement", "known_error": "We have no test on such alloys, and in our tests on eight alloys of two metals, the mixing energy missed the measured or fitted one by 17 meV per atom on average, and by 48 in Cu–Au."}, "notes": ["The cell's spins were started in the ferromagnetic order that was found for FePt. No other start was tried, so a lower state may exist, and a real alloy's spins may be disordered. The mixing energy is taken from each end member's own lowest state, which for PtCd has no moments.", "In our tests on metals, r²SCAN made strong magnets' moments 14% too large on average, and gave moments to many that have no magnetic order, which can also shift a mixing energy.", "Spin–orbit coupling is left out, though it is strong on Pt, and can change or remove the moments, and with them the order and any gap.", "The distances are means over each shared site's 12 nearest atoms.", "The formation energy is relative to hcp Cd, ferromagnetic bcc Fe and fcc Pt.", "r²SCAN puts the magnetic metals Cr, Fe and Co too low in energy beside many of their compounds, so one that has been made can seem unstable, most of all where that element is among its competing phases. In our tests, the formation energies of CoSb, Co₂P, Zr₂Co, HfCo₂, FeGe, FeSi and Cr₃Si lay about 0.1 to 0.2 eV per atom above measured ones, but those of Pt's alloys with Cr or Fe (CrPt₃, FePt, FePt₃ and Fe₃Pt) lay about as far below."], "values": {"mixing_energy_meV_per_atom": 71.5, "interaction_parameter_eV_per_shared_site": 0.572, "formation_energy_eV_per_atom": -0.3, "net_spin_moment_μB_per_atom": 0.94, "mean_sizes_of_spin_moments_in_atomic_spheres_μB": {"Fe": 3.37, "Pt": 0.24}, "density_g_per_cm3": 14.87, "volume_Å3_per_atom": 15.59, "volume_above_vegards_law_percent": 1.1, "mean_nearest_neighbour_distances_Å": {"Fe–Fe": 2.79, "Fe–Cd": 2.93, "Fe–Pt": 2.74, "Cd–Cd": 2.9, "Cd–Pt": 2.81}}, "structure": {"cell": {"a": 2.882, "c": 3.752}, "sites": [[{"Fe": 0.5, "Cd": 0.5}, "1a", 0, 0, 0], ["Pt", "1d", 0.5, 0.5, 0.5]], "relaxed_in": "r²SCAN", "starting_structure": "one between the relaxed FePt and PtCd, both begun in the structure of FePt, which is a measured one from the Crystallography Open Database"}, "ground_state": {"method": "r²SCAN", "program": "our DFT code", "energy_above_hull_meV_per_atom": 72}, "repeats": [{"of": "a random alloy's supercell", "report": ["VASP and our DFT code each calculated the alloy's cell and its end members' again in r²SCAN, with the atoms held. The cell had fewer k-points than for its values, whose error the two codes share.", "VASP's mixing energy is 0.7 meV per atom lower, and its forces on the cell differ by up to 0.01 eV/Å.", "The cell's net moment is 60.4 μB in VASP, and 60.3 in our DFT code."], "run_times": {"this_calculation": ["Our DFT code, r²SCAN single point (64 atoms, 48 k-points, spin-polarised): 14 min on 16 vCPUs (Intel Xeon).", "Our DFT code, r²SCAN single point, 2 runs (2 atoms): 15 s (5,808 k-points) and 32 s (7,776 k-points, spin-polarised) on 4 vCPUs (Intel Xeon)."]}}], "notes_on_the_results": {"notes": ["The mixing energy takes the end members on the cell's own k-points, and would be 71.8 meV per atom with them on their usual meshes. In our tests on small cells of metals, the k-points left errors of up to 4 meV per atom in the mixing energy.", "The structure is the supercell's average, in FePt's symmetry, and the atoms lie up to 0.23 Å from its sites. A learned potential took the relaxation's first steps, and DFT finished it."]}, "run_times": {"this_property": ["Our DFT code, r²SCAN single point, 11 runs: from 5 s (2 atoms, 2,592 k-points, light settings) to 30 s (4 atoms, 1,600 k-points, spin-polarised, light settings) on 4 vCPUs, summing to 2.5 min.", "Our DFT code, r²SCAN single point (8 atoms, 648 k-points, spin-polarised, light settings): 5 s on 16 vCPUs (AMD EPYC).", "Our DFT code, r²SCAN relaxation, 4 runs (spin-polarised): from 22 s (4 atoms, 3,888 k-points, 5 steps) to 33 s (2 atoms, 3,042 k-points, 6 steps) on 4 vCPUs, summing to 1.8 min.", "Our DFT code, r²SCAN relaxation, 2 runs (2 atoms, spin-polarised): 9 s (7,436 k-points, 5 steps) and 10 s (7,776 k-points, 6 steps) on 16 vCPUs (Intel Xeon).", "Our DFT code, r²SCAN single point, 2 runs (spin-polarised, light settings): 10 s (2 atoms, 2,592 k-points) and 27 s (4 atoms, 1,296 k-points) on 4 vCPUs (Intel Xeon 6975P-C).", "Our DFT code, r²SCAN relaxation (4 atoms, 640 k-points, spin-polarised, 8 steps): 94 s on 4 vCPUs (Intel Xeon).", "Our DFT code, r²SCAN single point with band energies (2 atoms, 7,776 k-points, bands at 603 k-points, spin-polarised): 24 s on 4 vCPUs (Intel Xeon).", "Our DFT code, r²SCAN single point with density of states (2 atoms, 5,324 k-points, spin-polarised): 24 s on 4 vCPUs (Intel Xeon).", "Our DFT code, r²SCAN+SOC single point with density of states (2 atoms, 5,324 k-points): 20 s on 16 vCPUs (Intel Xeon).", "The learned potential PET-MAD, first guess at the structure, which DFT may not use (2 atoms): 16 s on 4 vCPUs (AMD EPYC).", "Our DFT code, r²SCAN single point, 5 runs (2 atoms): from 7 s (256 k-points, spin-polarised) to 44 s (3,840 k-points) on 4 vCPUs (Intel Xeon), summing to 79 s.", "Our DFT code, r²SCAN single point, 2 runs (spin-polarised): 30 s (2 atoms, 3,840 k-points) and 26 min (64 atoms, 120 k-points) on 16 vCPUs (Intel Xeon).", "Our DFT code, r²SCAN relaxation, 2 runs (2 atoms): 14 s (2,592 k-points, 6 steps) and 25 s (5,808 k-points, 5 steps) on 4 vCPUs (Intel Xeon).", "Our DFT code, r²SCAN relaxation (64 atoms, 48 k-points, spin-polarised, 6 steps): 29 min on 16 vCPUs (Intel Xeon).", "Our DFT code, r²SCAN single point with band energies (2 atoms, 1,280 k-points, bands at 520 k-points): 9 s on 4 vCPUs (Intel Xeon).", "The learned potential PET-OMat, relaxations of the shaken end members, with the choice of their supercell (64 atoms): 31 s on 4 vCPUs (AMD EPYC).", "icet and the learned potential PET-OMat, search for a special quasirandom structure, and its relaxation to start DFT from (64 atoms): 40 s on 4 vCPUs (AMD EPYC).", "Together these used 16 vCPU-hours.", "Of these, the runs added for a random alloy's supercell (methods run: r²SCAN, a learned potential) used 16 vCPU-hours.", "A calculation may also rest on runs that weren't added for it.", "Its runs, timed or not, include those on its pure end members."]}}